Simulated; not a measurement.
{"formula": "Ag3CoF6", "space_group": "P2_1/c", "property": "refractive index and optical absorption", "method": {"name": "r²SCAN+U by independent particles, moved to HSE06's gap, without excitons, local fields, phonons or spin–orbit coupling", "program": "dft", "known_error": "We have no test on magnets, and in our tests on 54 other crystals with direct gaps over 1.2 eV, it missed the refractive index measured below the gap by 3% on average."}, "notes": ["The onsets share the error of HSE06's gap. In our tests on 44 magnetic insulators of 3d metals, HSE06 missed the measured gap, mostly an edge of absorption, by 0.7 eV on average, and was usually too wide.", "Coordinates of k are in the reciprocal axes of the conventional cell.", "The remaining notes are on the crystal's structure and ground state.", "In our tests on five chlorides and bromides, the gap in r²SCAN with a U was up to 1.5 eV too narrow. We have tested no fluoride, whose gap may be several eV too narrow.", "r²SCAN+U can choose the wrong magnetic order, or give one to a crystal that really has none."], "caution": "Some of these results are doubtful; see the notes after them.", "values": {"refractive_index_at_long_wavelengths": 1.85, "electronic_permittivity": 3.43, "refractive_index_at_589_nm": 2.01, "refractive_index_at_589_nm_by_polarisation": {"at 24° from c": 1.94, "at 56° from a": 2.01, "along b": 2.07}, "birefringence_at_long_wavelengths": 0.092, "birefringence_at_589_nm": 0.138, "abbe_number": null, "onset_of_direct_absorption_at_1_per_μm_eV": 2.56, "onset_above_band_gap_eV": 0.02, "onset_of_direct_absorption_at_10_per_μm_eV": 2.62, "direct_absorption_at_589_nm_per_μm": 0, "efficiency_of_an_ideal_solar_cell_0.5_μm_thick_by_direct_absorption_percent": 11.3}, "structure": {"cell": {"a": 5.738, "b": 6.019, "c": 9.351, "beta": 122.15}, "sites": [["Ag", "2a", 0, 0, 0], ["Ag", "4e", 0.2105, 0.0744, 0.7453], ["Co", "2d", 0.5, 0, 0.5], ["F", "4e", 0.1661, 0.1605, 0.4464], ["F", "4e", 0.2959, 0.7355, 0.436], ["F", "4e", 0.4027, 0.0499, 0.2685]], "relaxed_in": "r²SCAN+U (U = 2.3 eV on Co)", "starting_structure": "a calculated one from the Alexandria database"}, "ground_state": {"method": "r²SCAN+U", "program": "dft", "energy_above_hull_meV_per_atom": 0, "magnetic_order": "antiferromagnetic"}, "notes_on_the_results": {"notes": ["Every transition is moved up by 1.42 eV, which makes the least direct gap 2.56 eV, as in HSE06. That is also its band gap, to within 0.02 eV.", "The transition across r²SCAN+U's least direct gap, at the zone-boundary point k = (0.5, 0, 0), is weak: its Kane energy 2|p|²/m is 0.02 eV, as a mean over polarisations. No transition at that point up to 3.0 eV higher has a mean Kane energy of 1 eV. But absorption is strong just above that gap, so the transition across the least direct gap doesn't describe the edge.", "Up to 10 eV, the mean ε₂, smoothed, has 5 peaks, of which the lowest in energy and the most prominent are 2.0 at 2.8 eV, 2.5 at 3.7 eV, 0.96 at 4.8 eV and 2.4 at 8.2 eV.", "The mean index rises by 0.4590 from 656 to 486 nm, for an Abbe number of 2.2, which doesn't count, since the crystal absorbs at or near those wavelengths.", "Sunlight (AM1.5G) offers 5.6 mA/cm² above the band gap of 2.55 eV, of which a film 500 nm thick on a mirror, with no reflection at its front, absorbs 5.4. With only the radiative loss of a perfect absorber with that gap, a film's efficiency would be 11.3%. That is as uncertain as the absorption near the edge.", "The shift exceeds the gap that it corrects, so the strength of the absorption near the edge is uncertain. Where that absorption is strong, the index is uncertain too, even at long wavelengths. In a magnet one shift for all transitions is crude, and those within an ion's own shell, which colour many such crystals, are missing."]}, "run_times": {"this_property": ["HSE06 single point with band energies (20 atoms, 30 k-points, bands at 8 k-points, spin-polarised): 1.9 min on 16 vCPUs (AMD EPYC).", "r²SCAN+U single point with independent-particle optics, 2 runs (20 atoms, 150 k-points, spin-polarised): 2.6 min (1 k-point for the optics, 36 empty bands) and 29 min (70 empty bands) on 16 vCPUs (AMD EPYC).", "Together these used 9.0 vCPU-hours."]}}